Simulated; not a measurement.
{"formula": "Nb2Ru3Ga", "space_group": "P4/mmm", "property": "magnetic moments under pressure", "method": {"name": "r²SCAN, from cells of slightly less and more volume with the shape and atoms relaxed, at 0 K", "program": "dft", "known_error": "In our tests of r²SCAN on three strongly magnetic metals, the net moment's fall with pressure was within 12% of the measured one in two of them, but three times too small in YFe₂, and in 29 crystals whose d ln m/d ln V was 1 or more, another meta-GGA found no magnetic order in half, and typically differed by a factor of two in the rest."}, "caution": "The crystal's structure or ground state is in some doubt; see the notes after the results.", "structure": {"cell": {"a": 3.13, "c": 9.204}, "sites": [["Nb", "2g", 0, 0, 0.1746], ["Ru", "1c", 0.5, 0.5, 0], ["Ru", "2h", 0.5, 0.5, 0.34], ["Ga", "1b", 0, 0, 0.5]], "relaxed_in": "r²SCAN", "starting_structure": "a calculated one from the Alexandria database"}, "values": {"log_moment_slope_with_log_volume": null, "hydrostatic_bulk_modulus_GPa": 235}, "ground_state": {"method": "r²SCAN", "program": "dft", "energy_above_hull_meV_per_atom": 100, "magnetic_order": "ferromagnetic", "kind_of_order_is_decided_in_this_method": false}, "notes_on_the_results": {"notes": ["With 2% less and more volume (steps of 0.02 in ln V), and the shape and atoms relaxed, in the same magnetic order, the pressure changes by +4.89 and −4.50 GPa, which is a bulk modulus of 235 GPa. Each 1% of volume changes a by 0.38% and c by 0.23%.", "The moments are too weak for a slope, at 0.047 μB per atom. From the squeezed cell to the stretched one, the integral of the spin density's size is 0.000, 0.047 and 0.066 μB per atom.", "The remaining notes are on the crystal's structure and ground state.", "The magnetic order is undecided, since the lowest states are too close to rank with confidence. DFT often gives a metal weak moments that the real one lacks, so this one's may not be real."]}, "run_times": {"this_property": ["r²SCAN relaxation in a fixed cell, 9 runs (6 atoms, 968 k-points, spin-polarised): from 14 s (3 steps) to 33 s (4 steps) on 16 vCPUs (Intel Xeon), summing to 3.4 min."]}}